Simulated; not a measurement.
{"formula": "Ba2CaWO6", "space_group": "I4/m", "property": "point defect", "of": {"defect": "Nb on W's site"}, "method": {"name": "r²SCAN supercell at one k-point, searched from several starting structures in PBEsol, relaxed in VASP, given its energies by single points in our DFT code, corrected for its size, and set against HSE06's band edges", "program": "VASP 6.6.1 for the supercells' structures, with our DFT code for their energies, our DFT code for the band edges and the permittivity, and pydefect 0.10.1 for the correction", "known_error": "Twenty-four acceptors' levels were 0.26 eV from measured ones on average, and mostly too deep; formation energies were 0.5 eV off for Schottky and Frenkel pairs, nearly all in halides, and a like calculation of neutral oxygen vacancies was 0.8 eV off. All those tests but the oxygen vacancies' had VASP's energies for the supercells, and not our DFT code's. The cells weren't relaxed again in our DFT code, which would usually change the energies only slightly."}, "notes": ["Charges from +1 to −1 were calculated, in a supercell of 60 atoms whose images lie 10.3 Å apart. There, at one mean-value k-point, away from Γ, VASP relaxed eleven defect structures with PBEsol, and then, with r²SCAN, the best at each charge that the defect held. A relaxation stops, often at its first step in the second functional, once it is predicted to gain under 4 meV more in the first or 8 meV in the second, and that gain is counted. One that runs out of steps may have up to 50 meV left. The size correction (after Kumagai and Oba) uses a static permittivity of 24 to 27 by axis.", "Where Nb has a partly filled d or f shell, its levels are less sure, since r²SCAN misplaces such a shell.", "This Nb has no valence electron left to give once the defect's charge is −1, so at +1 the further holes are on the host's atoms. Only the nearest neighbours are listed, so longer bonds may be left out. In such a compound of W, HSE06's gap may be too wide as well as too narrow, and the levels' depths err with it. The edges' error also passes into the formation energies of charged states, and of those with a shallow or localised carrier.", "The remaining notes are on the crystal's structure and ground state.", "In a wide-gap oxide of Ti, V, Nb, Ta, Mo or W, the gap in r²SCAN is typically 0 to 15% below the measured edge of absorption, by our tests."], "caution": "Some of these results are doubtful; see the notes after them.", "structure": {"cell": {"a": 5.928, "c": 8.44}, "sites": [["Ba", "4d", 0, 0.5, 0.25], ["Ca", "2a", 0, 0, 0], ["W", "2b", 0, 0, 0.5], ["O", "4e", 0, 0, 0.2716], ["O", "8h", 0.2442, 0.2998, 0]], "relaxed_in": "r²SCAN", "starting_structure": "a measured one from the Crystallography Open Database"}, "values": {"host_band_gap_eV": 4.33, "stable_charges": [-1], "further_charges_may_be_stable": true, "transition_levels": [], "formation_energy_with_fermi_level_at_valence_band_top_eV": {"-1": 2.02}, "formation_energy_with_fermi_level_in_mid_gap_eV": -0.14, "growth_for_these_energies": {"favours_the_defect": "most", "chemical_potentials_from_elements_at_0_K_eV": {"Nb": -10.11, "W": -9.96}, "in_equilibrium_with": ["O₂ gas at 1000 K and 1 bar", "solid CaO from the Materials Project", "solid BaO from the Materials Project", "solid Ba₃CaNb₂O₉ from the Materials Project"]}}, "ground_state": {"method": "r²SCAN", "program": "our DFT code", "energy_above_hull_meV_per_atom": 0, "magnetic_order": "none"}, "notes_on_the_results": {"notes": ["Aligned by the mean electrostatic potential, HSE06's valence-band top lies 0.72 eV below r²SCAN's, and its conduction-band bottom 0.35 eV above r²SCAN's, whose gap is 3.25 eV with the supercell's settings. These values leave out spin–orbit coupling, which narrows the ground state's gap by 0.02 eV. Unless it is said below, a deep level stays put while those edges move, so its depth changes by that edge's shift.", "The formation energies and levels are from single points in our DFT code with r²SCAN, at the same k-point, on the structures that VASP relaxed: the perfect cell's and the defect's at charges of +1, 0 and −1. The elements' energies are our DFT code's too, as the chemical potentials are. The structures, the spins, the orbitals that decide which states count and the relaxation that follows a capture are VASP's. So are r²SCAN's own gap and band edges above.", "At a charge of −1, it has 6 O at 2.00 Å, where W had 6 O at 1.93 Å. At a charge of +1, it has 6 O at 1.89 to 2.17 Å, where W had 6 O at 1.93 Å, and 2 O atoms have moved 0.7 to 0.9 Å off their sites, and two O have formed a bond of 1.51 Å.", "The following capture's numbers are only for information, and aren't settled, since the energy of one of its two charges isn't. At a charge of 0 the defect can capture an electron from the conduction-band bottom, which frees 3.35 eV. The atoms then move, by 3.4 amu^½ Å in mass-weighted distance, and give 1.12 eV to phonons, so the emission peaks at 2.23 eV. Of that relaxation, 0.38 eV is the correction for the cell's size, mostly for the ions' polarisation beyond it. The motion and its forces are only those within the cell. By the forces that set off that motion, the phonons' mean energy is 48 meV, and so the Huang–Rhys factor is 23. That makes the band 0.55 eV wide at half its height in the cold, and 0.64 eV at 300 K. The two states' parabolas cross 1.1 eV up, which is the classical barrier to capture without light. Any error in HSE06's gap passes into these energies. This capture is at the level (0/−1), 0.97 eV above the valence-band top and 3.35 eV below the conduction-band bottom. That isn't among the levels above, since the state at a charge of 0 misses being stable by 0.11 eV where it comes nearest. In that state, with one unpaired electron and 82% of the atoms' spin on two O, it has 6 O at 1.93 to 2.09 Å, where W had 6 O at 1.93 Å.", "At a charge of +1, but for the move of the valence-band top to HSE06's, holes are bound hardly more deeply than in the perfect crystal, if at all, and may lie on the host. So that charge isn't counted. Whether a charge more positive than −1 is stable isn't known, since that turns on an energy that this method can't give.", "These numbers aren't settled, and are only for information. With the Fermi level at the valence-band top, the formation energy came out at −0.14 eV at a charge of +1 and 1.05 eV at 0. Counted from the valence-band top, the runs put the level (+1/−1) at 1.08 eV.", "O₂ is taken as no richer than at 1000 K and 1 bar, and all else is at 0 K. With the Fermi level less than 2.30 eV below the conduction-band bottom its energy is below zero, so it would form until it had pushed the Fermi level back."]}, "run_times": {"this_property": ["Our DFT code, HSE06 single point with band energies (10 atoms, 4×4×4 k-mesh, bands at 1 k-point): 28 s on 16 vCPUs (AMD EPYC).", "Our DFT code, r²SCAN single point with band energies (10 atoms, 5×5×5 k-mesh, bands at 4 k-points): 5 s on 4 vCPUs (AMD EPYC).", "Our DFT code, r²SCAN DFPT Γ-point phonons, permittivity and Born charges with their ground state (10 atoms, 4×4×4 k-mesh, further k-points of its own for the field's response): 15 s on 16 vCPUs (AMD EPYC).", "pydefect, finite-size charge corrections, 12 runs: 2 s each on 4 vCPUs (AMD EPYC), summing to 24 s.", "Our DFT code, r²SCAN single point, 4 runs (60 atoms, 1 k-point): from 16 s to 40 s (both of those: charged cell) on 4 vCPUs (Intel Xeon), summing to 2.0 min.", "Its runs, timed or not, include those on the perfect crystal, and any on an element, but not those behind its hull of competing phases."]}}